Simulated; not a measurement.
{"formula": "Li4CaB10O16(OH)4", "space_group": "Pnc2", "property": "point defect", "of": {"defect": "O vacancy", "site": ["O", "4c", 0.3944, 0.0925, 0.0641]}, "method": {"name": "HSE06 supercell at one k-point, with the atoms held where r²SCAN left them after a search in PBEsol, and corrected for its size", "program": "VASP 6.6.1, with our DFT code for the band gap and the permittivities, and pydefect 0.10.1 for the correction", "known_error": "Seven anion vacancies' levels were 0.5 eV from measured ones on average."}, "notes": ["The remaining notes are on the crystal's structure and ground state.", "The gap in r²SCAN is typically 20 to 30% too narrow, by our tests."], "caution": "Some of these results are doubtful; see the notes after them.", "structure": {"cell": {"a": 8.284, "b": 8.793, "c": 9.335}, "sites": [["Li", "4c", 0.1767, 0.057, 0], ["Li", "4c", 0.3246, 0.5464, 0.1907], ["Ca", "2a", 0, 0, 0.372], ["H", "4c", 0.3194, 0.1211, 0.3649], ["H", "4c", 0.3147, 0.6475, 0.7686], ["B", "2a", 0, 0, 0.7206], ["B", "2b", 0.5, 0, 0.9676], ["B", "4c", 0.0714, 0.7484, 0.608], ["B", "4c", 0.1821, 0.225, 0.752], ["B", "4c", 0.3165, 0.7231, 0.4516], ["B", "4c", 0.4304, 0.2399, 0.0945], ["O", "4c", 0.0665, 0.1811, 0.1611], ["O", "4c", 0.0976, 0.5976, 0.1191], ["O", "4c", 0.1016, 0.0932, 0.8077], ["O", "4c", 0.1779, 0.6606, 0.5354], ["O", "4c", 0.2193, 0.1753, 0.3747], ["O", "4c", 0.2441, 0.6685, 0.8481], ["O", "4c", 0.3257, 0.1752, 0.6744], ["O", "4c", 0.3944, 0.0925, 0.0641], ["O", "4c", 0.399, 0.5996, 0.3815], ["O", "4c", 0.4277, 0.6935, 0.051]], "relaxed_in": "r²SCAN", "starting_structure": "a calculated one from the Materials Project"}, "values": {"host_band_gap_eV": 6.85, "stable_charges": [2, 0], "further_charges_may_be_stable": true, "transition_levels": [{"charges": "+2/0", "above_valence_band_eV": 3.18, "below_conduction_band_eV": 3.68}]}, "ground_state": {"method": "r²SCAN", "program": "our DFT code", "energy_above_hull_meV_per_atom": 2, "magnetic_order": "none"}, "notes_on_the_results": {"notes": ["Charges from +2 to 0 were calculated, in a supercell of 156 atoms whose images lie 12.1 Å apart. There, at one mean-value k-point, away from Γ, VASP relaxed nine defect structures with PBEsol, and then, with r²SCAN, the best at each charge that the defect held. A relaxation stops, often at its first step in the second functional, once it is predicted to gain under 4 meV more in the first or 8 meV in the second, and that gain is counted. One that runs out of steps may have up to 50 meV left. The size correction (after Kumagai and Oba) uses a static permittivity of 6.5 to 8.6 by axis. Of two sites it is on the one that is lowest at a charge of +2, by 2.61 eV in PBEsol. Its other charges were started only there, and on another site its levels may differ. Of the ten sites that O has, only three were calculated.", "VASP then ran HSE06 on three of the defect's structures and on the perfect cell, with the atoms held. Those are the states that were stable in r²SCAN or might become so, and the hybrid hasn't tested any other charge. The valence-band top is the perfect cell's highest level, moved by r²SCAN's step from its k-point to the true top, and the gap of 6.9 eV is HSE06's by our DFT code.", "As the Fermi level rises through the gap, the defect's charge goes from +2 to 0. (+2/0) lies 3.18 eV above the valence-band top and 3.68 eV below the conduction-band bottom. It takes more than one electron at once (negative U), and there the charge +1 lies 0.18 eV higher. No negative state was found to be stable in the gap.", "Counting from the valence-band top, the study from r²SCAN's energies, in the same gap, has (+2/0) at 3.19 eV.", "At a charge of +2, its 2 nearest B (at first 1.36 to 1.50 Å away) move about 0.4 Å outwards. At a charge of 0, its 2 nearest B (at first 1.36 to 1.50 Å away) move about 0.25 Å inwards.", "It didn't settle on every site, so a lower one may have been missed. No run was made at a negative charge, since the search stops where PBEsol shows no level of the defect's own for more electrons, so such a state isn't ruled out.", "HSE06 often makes so wide a gap too narrow, by a few tenths of an eV or, in the widest, by over 2 eV, so levels may lie further from one edge or both than is given, and one just inside the true gap may be missed."]}, "run_times": {"this_property": ["Our DFT code, r²SCAN single point (78 atoms, 3×3×3 k-mesh): 28 s on 16 vCPUs (Intel Xeon).", "Our DFT code, HSE06 single point (78 atoms, 8 k-points): 5.0 min on 16 vCPUs (Intel Xeon).", "Our DFT code, r²SCAN single point with band energies (78 atoms, 36 k-points, bands at 4 k-points): 17 s on 16 vCPUs (AMD EPYC).", "Our DFT code, r²SCAN DFPT Γ-point phonons, permittivity and Born charges with their ground state (78 atoms, 3×3×3 k-mesh, further k-points of its own for the field's response): 13 min on 16 vCPUs (Intel Xeon).", "pydefect, finite-size charge corrections, 9 runs: 2 to 3 s each on 4 vCPUs, summing to 22 s.", "Its runs, timed or not, include those on the perfect crystal, and the semilocal search for the defect's structures."]}}